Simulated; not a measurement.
{"molecule": "AlH(nBu)", "what": "The cross section and rate for the ionisation of butylhydridoaluminium by electrons, with its polarisability, in the gas", "formula": "C4H10Al", "ligands": {"nBu": "butyl"}, "about": "Each species is calculated as one molecule in vacuum, in its lowest form found. Molecules are chosen to fill series, and some have never been made.", "series": ["The ions of Al(nBu)X, in the gas", "The ions of AlHX, in the gas"], "method": {"structure": "The lowest form found of the neutral, a doublet, from starts that the learned potential OrbMol-v2 proposed. It was relaxed in ωB97X-D3(BJ), in PySCF.", "cross_section": "The binary-encounter-Bethe (BEB) model of Kim and Rudd (Phys. Rev. A 50, 3954), a formula with no fitted constant, on the binding and kinetic energies of Hartree–Fock orbitals from PySCF 2.15.1. Those are in def2-TZVP. The level with the largest share (97%) of the orbital that ωB97X-D3(BJ)'s ion lacks is moved to ωB97M-V's vertical ionisation energy, as is any that lies above that, and the others keep Hartree–Fock's energies, which are often too deep. The rates depend strongly on those levels, so they're rougher than the peak. It's the total over all the ions that a collision gives, but leaves out excitation followed by autoionisation. Orbitals of like energies are listed together. Atoms beyond Ne have that basis uncontracted, and SBKJC core potentials, after Huo and Kim (Chem. Phys. Lett. 319, 576). Ionisation from those cores is left out.", "on_G₀W₀'s_levels": "The same sum, on ωB97X-D3(BJ)'s orbitals in that basis, with their binding energies from PySCF's G₀W₀ (density-fitted, by analytic continuation), and with no level moved. Each estimates a band of the photoelectron spectrum, without spin–orbit coupling, though beyond about 20 eV a real band often breaks up into satellites. Levels that DFT puts deeper than 40 eV only keep DFT's energies, and are marked so. A level's make-up is Löwdin's, in the free atoms' orbitals. Each spin has levels of its own, which only roughly stand for the ion's multiplets.", "dipole_and_polarisability": "ωB97M-V without its VV10 term, in PySCF, with all electrons in x2c-TZVPPall and diffuse functions. The polarisability is the electronic part alone, from the dipole in small static fields."}, "checks_against_measurements": ["On 13 measured peak cross sections of main-group molecules (etchants, CO2 and halides of Si, Ga, Ge and Sn), BEB on Hartree–Fock's levels is off by a mean of 1.54 Å² (20.6%), and it misses the limits that were set beforehand (20% in values, 50% in their differences, and 85% of those with the right sign). Its mean signed error is -9.8%, and its largest is 3.71 Å². Its differences between related molecules are 38% off, and 10 of the 11 that are clearly not zero have the right sign. On those 13, BEB on G₀W₀'s levels is off by 22.7%, and misses the limits too. On 7 more (alcohols, oxides of nitrogen and C2H2), which are too few to judge, the two are off by 12.5% and 20.6%, or 16.1% and 19.5% with a rough value for SiMe4.", "The rates, and the cross sections away from the peak, aren't checked.", "On 240 measured photoelectron bands up to 20 eV, of 50 small closed-shell molecules with no metal (matched in order), G₀W₀ is off by a mean of 0.24 eV (1.6%) and at most 1.0 eV, which passes the limit of 3% that was set beforehand. On 58 measured first bands of closed shells, many with heavy atoms, G₀W₀ is off by a mean of 0.15 eV (1.3%) and at most 0.5 eV, which passes the limit of 3% that was set beforehand. Radicals' aren't checked.", "On 16 measured polarisabilities (of hydrides, halides, three metallocenes and OsO4), ωB97M-V is off by a mean of 0.31 Å³ (3.6%), which passes the limit of 6% that was set beforehand, as do its trends. It had no case like this one, so this counts as unchecked."], "vertical_ionisation_energy_eV": {"ωB97M-V": 6.83, "PBE0-D3(BJ)": 7.01, "r²SCAN-D4": 7.05, "B2GP-PLYP-D3(BJ)": 6.94, "CCSD(T)": 6.97}, "Hartree–Fock_orbitals_[binding_eV,kinetic_eV,electrons]": [[7.6, 12.8, 1, "moved to the ionisation energy"], [10.2, 23.6, 1], [10.7, 23.7, 1], [12.5, 23.8, 1], [12.6, 30.9, 3], [12.7, 28.4, 1], [13.1, 25.7, 1], [13.9, 26.6, 2], [14.2, 27.2, 2], [15.0, 25.2, 2], [15.7, 26.2, 2], [17.1, 23.7, 4], [21.0, 32.6, 2], [23.7, 33.6, 2], [26.5, 35.3, 2], [29.3, 34.1, 2], [305.3, 435.9, 8]], "BEB_cross_section_Å²": {"8 eV": 0.327, "10 eV": 0.849, "12 eV": 1.48, "15 eV": 3.0, "20 eV": 6.3, "30 eV": 10.8, "50 eV": 14.2, "70 eV": 14.7, "100 eV": 13.9, "200 eV": 10.7, "500 eV": 6.1, "1000 eV": 3.66}, "its_peak": {"eV": 66, "Å²": 14.7}, "BEB_rate_coefficient_for_Maxwellian_electrons_m³_per_s": {"kT = 2 eV": {"value": 1e-15, "with_the_methods'_highest_and_lowest_ionisation_energies": [9e-16, 1e-15]}, "kT = 3 eV": {"value": 5.3e-15, "with_the_methods'_highest_and_lowest_ionisation_energies": [4.9e-15, 5.3e-15]}, "kT = 5 eV": {"value": 2.6e-14, "with_the_methods'_highest_and_lowest_ionisation_energies": [2.5e-14, 2.6e-14]}, "kT = 10 eV": {"value": 1.1e-13, "with_the_methods'_highest_and_lowest_ionisation_energies": [1.1e-13, 1.1e-13]}}, "on_G₀W₀'s_levels": {"G₀W₀_levels_[binding_eV,kinetic_eV,electrons,make-up]": [[7.3, 13.5, 1, "56% Al 3p, 22% Al 3s"], [9.7, 24.1, 1, "50% C 2p, 29% H 1s"], [10.1, 24.1, 1, "48% C 2p, 32% H 1s"], [11.9, 29.7, 2, "53% C 2p, 42% H 1s"], [11.9, 32.4, 2, "66% C 2p, 31% H 1s"], [12.0, 25.5, 1, "46% C 2p, 36% H 1s"], [12.3, 27.1, 1, "50% C 2p, 33% H 1s"], [13.1, 26.6, 2, "57% C 2p, 31% H 1s"], [13.3, 27.7, 2, "58% C 2p, 36% H 1s"], [14.0, 25.0, 2, "57% C 2p, 28% H 1s"], [14.7, 26.8, 2, "68% C 2p, 28% H 1s"], [15.9, 24.0, 4, "67% C 2p, 26% H 1s"], [19.0, 33.4, 2, "35% H 1s, 31% C 2p"], [21.0, 34.4, 2, "41% C 2s, 30% H 1s"], [23.2, 36.2, 2, "55% C 2s, 27% H 1s"], [25.4, 34.8, 2, "63% C 2s, 24% H 1s"], [279.4, 435.5, 8, "99% C 1s", "DFT's"]], "BEB_cross_section_Å²": {"8 eV": 0.16, "10 eV": 0.634, "12 eV": 1.33, "15 eV": 3.31, "20 eV": 7.08, "30 eV": 12.1, "50 eV": 15.6, "70 eV": 16.0, "100 eV": 15.2, "200 eV": 11.5, "500 eV": 6.57, "1000 eV": 3.93}, "its_peak": {"eV": 65, "Å²": 16.0}, "BEB_rate_coefficient_for_Maxwellian_electrons_m³_per_s": {"kT = 2 eV": 8.7e-16, "kT = 3 eV": 5.2e-15, "kT = 5 eV": 2.8e-14, "kT = 10 eV": 1.3e-13}, "agreement": "Its first level, at 7.30 eV, is 7% above ωB97M-V's vertical ionisation energy. Its peak is 9% above that on Hartree–Fock's levels, and its rate at kT = 3 eV is 2% below theirs."}, "in_ωB97M-V": {"dipole_moment_D": 1.31, "mean_polarisability_Å³": 13.8}, "atoms_in_ωB97X-D3(BJ)_Å": "Al 0.000 0.000 0.000; H 1.289 -0.784 0.564; C -0.658 0.867 2.744; C -0.380 2.342 2.457; C 0.583 2.574 1.287; C 0.091 1.972 -0.040; H -1.279 0.394 1.952; H 0.276 0.291 2.854; H -1.242 0.728 3.667; H 0.038 2.808 3.366; H -1.334 2.861 2.258; H 1.567 2.143 1.549; H 0.749 3.662 1.181; H 0.795 2.234 -0.852; H -0.879 2.417 -0.326", "run_times": ["ωB97X-D3(BJ) relaxations of a neutral species, with its vibrations, and its single points in four functionals and with spin–orbit coupling, and its ions at that structure, its Hartree–Fock orbitals and its dipole in small fields, in PySCF (15 atoms): 665 s on 4 vCPUs (AMD EPYC).", "ωB97X-D3(BJ) single points of a neutral and its cation, with the neutral's Hartree–Fock orbitals and G0W0 levels, in PySCF (15 atoms): 61 s on 4 vCPUs (AMD EPYC)."]}